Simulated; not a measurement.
{"formula": "Ba3ZnSb2O9", "space_group": "P6_3/mmc", "property": "the electronic and static permittivities, Born charges and optical vibrations at Γ", "method": {"name": "the dielectric response, starting from the crystal as relaxed in r²SCAN", "program": "our DFT code", "run_in": "r²SCAN", "as_run": ["Our DFT code calculated the response to a field and the vibrations at Γ by perturbation theory in r²SCAN, for the relaxed crystal."], "by_quantity": ["birefringence: r²SCAN, of the electrons alone, at long wavelengths; in size", "refractive index: r²SCAN, of the electrons alone, at long wavelengths"], "in_general": "Perturbation theory gives the electronic permittivity and, except in most magnets, the Born charges. Where it can't take the ground state's functional, another stands in. Harmonic vibrations give the ions' part. Against measurements, r²SCAN's electronic permittivity was typically 5% off (HSE06's 2%), at worst 31% high or 66% low, and the top frequency 3%. Across 120 crystals, r²SCAN's static permittivity was typically 4% off below 20, and 21% above. Our DFT code gives the electrons' response and force constants. A repeat uses VASP. Our own scripts take slopes where runs give only forces or Berry phases, impose symmetry and sum rules, find the modes, and apply Gonze and Lee's formulas."}, "notes": ["Our DFT code calculated the response to a field and the vibrations at Γ by perturbation theory in r²SCAN, for the relaxed crystal."], "values": {"electronic_permittivity": 3.96, "static_permittivity": 19.8, "refractive_index": 1.989, "birefringence": 0.032, "lowest_optical_vibration_at_Γ_in_cm⁻¹": 40, "highest_vibration_at_Γ_without_the_longitudinal_shift_in_cm⁻¹": 754, "highest_vibration_at_Γ_with_the_longitudinal_shift_in_cm⁻¹": 754}, "structure": {"cell": {"a": 5.865, "c": 14.493}, "sites": [["Ba", "2b", 0, 0, 0.25], ["Ba", "4f", "1/3", "2/3", 0.088], ["Zn", "2a", 0, 0, 0], ["Sb", "4f", "1/3", "2/3", 0.6516], ["O", "6h", 0.5185, 0.037, 0.25], ["O", "12k", 0.1693, 0.3386, 0.5841]], "relaxed_in": "r²SCAN", "starting_structure": "a measured one from the Crystallography Open Database"}, "notes_on_the_results": {"notes": ["Electronic permittivity ε∞, with the ions held: 3.91 in the plane of a and b and 4.04 along c, with a mean of 3.96. Well below the gap and above the vibrations, the mean gives a refractive index of 1.989, and the birefringence is 0.032, with the higher index for a field along c.", "Born charges in e, as means over directions: Ba1 +2.72, Ba2 +2.81, Zn +2.82, Sb +4.15 (principal values +3.83, +3.83 and +4.81), O1 −2.12 (principal values −2.55, −2.06 and −1.76), O2 −2.18 (principal values −2.84, −1.86 and −1.85).", "Static permittivity, with the ions free and the cell held: 18.3 in the plane of a and b and 22.8 along c, with a mean of 19.8. Of the 15.9 that the ions add to the mean, 4.33 comes from the vibration at 120 cm⁻¹ (kinetic energy 54% Ba, 19% O and 19% Sb), 3.57 from that at 96 cm⁻¹ (52% Ba, 25% Sb and 20% O) and 2.37 from that at 173 cm⁻¹ (77% Zn and 15% O). The polar vibrations' mean frequency, weighted by what each adds and taken over inverse squares, is 130 cm⁻¹.", "Optical vibrations at Γ, without the longitudinal shift, run from 40 to 754 cm⁻¹, and number 87. The lowest one's kinetic energy is 60% O, 23% Sb and 18% Ba, and the highest one's 94% O. With the field that a long polar wave brings, the polar vibrations reach 727 cm⁻¹ at most, so the highest frequency is still the 754 of one that isn't polar."]}, "run_times": {"this_calculation": ["Our DFT code, r²SCAN DFPT Γ-point phonons, permittivity and Born charges with their ground state (30 atoms, 32 k-points, further k-points of its own for the field's response): 83 s on 16 vCPUs (AMD EPYC)."]}}